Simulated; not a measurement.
{"material": "amorphous SiO₂/largely crystalline HfO₂ with an oxide layer of 75% Ti and 25% Ta", "family": "dipole layers between amorphous silica and largely crystalline hafnia", "design": {"dopant": "Ti", "codopant": "Ta", "share": 25}, "added_cations_1e14_per_cm2": {"Ta": 1.81, "Ti": 5.44}, "method": "Learned potentials made this structure. NEP89 quenched the two films, and PET-MAD relaxed them, and then, with every mass set to 25 u, melted the middle of the stack at 5000 K, held it at 3200 K for 4.5 ps, cooled it to 1400 K in 9 ps and then to 100 K, and relaxed it. r²SCAN at 500 eV (PAW, Γ point, dipole correction) then relaxed it for up to 12 steps, towards 0.12 eV/Å. Atoms tagged 0 stayed where the potentials put them, and those tagged 2 moved as one body. The undoped stacks' and crystalline oxides' values were calculated beforehand in the DFT code, with the same PAW files. A threshold shift is the vacuum step of a blank, which is the same stack with a layer of HfO₂, less this stack's.", "check_against_measurements": "This method missed its check: for six elements, differences between mean shifts were 0.32 V off, where 0.25 was allowed and predicting no change gives 0.44. That supports a large change's direction, and not its size. The other quantities are unchecked. Measured with Ti alone, in other stacks: about +0.25 V for 1 nm of its oxide (Maeng et al., Applied Physics Letters 96, 082905, 2010).", "limits": "There is no silicon channel, gate metal or fixed charge, and the layer was put at the interface by hand. The potentials have no explicit long-range electrostatics. PET-MAD's energies favour large dipoles more than r²SCAN's do, so it probably exaggerates differences between layers. The slab's free faces can set its gap. The melt's height is fixed by an assumed volume for each oxide, which the added thickness mostly repeats.", "note": "This is one small glass. Its step scatters from glass to glass by 0.6 to 1.2 V, depending on the layer, so only the mean of many is a prediction. A state's shares are as the DFT code divides it among the atoms, and another division would give other shares.", "zero_of_the_shifts": "The blank only adds HfO₂ to HfO₂, which should shift nothing, yet its vacuum step lies 0.26 ± 0.05 V from that of the stack with no layer, for an unknown cause. So the zero of these shifts is unsure by about that much, and those from the blank were mostly more negative than the measured ones.", "threshold_shift_of_all_cells_V": {"mean": -0.002, "standard_error": 0.066, "cells": 128, "mean_from_the_stack_with_no_layer": 0.263}, "r2SCAN": {"vacuum_step_hafnia_less_silica_eV": -1.453, "slab_gap_eV": 2.965, "highest_filled_state_shares": {"O": 0.95, "Si": 0.0, "Hf": 0.02, "Ti": 0.02, "Ta": 0.01}, "lowest_empty_state_shares": {"O": 0.18, "Si": 0.0, "Hf": 0.03, "Ti": 0.78, "Ta": 0.01}, "threshold_shift_V": -0.377, "largest_force_left_eV_per_angstrom": 0.103, "dopants": {"Ta": {"effective_coordination_number": 5.22, "oxygen_bond_angstrom": 1.945, "share_of_its_oxygens_on_Si": 0.0, "share_of_its_oxygens_on_Hf": 0.91}, "Ti": {"effective_coordination_number": 4.28, "oxygen_bond_angstrom": 1.859, "share_of_its_oxygens_on_Si": 0.27, "share_of_its_oxygens_on_Hf": 0.55}}, "Si_O_Si_bridges": 44, "oxygens_on_one_Si": 8, "O_O_bonds": 0}, "structure_from_the_learned_potentials": {"cell_angstrom": [10.5, 10.5, 29.0], "elements": "O O Si O O Si O O O O Si Si O Si O O Si Si Si O Si O O O Si Si O O O O Si Si O O O O Si O O O O O Si O Si Si O Si O O O O Si O O O O O O O O Si O Si Si Si O O Si O O O O O Hf O O O O O O Hf Hf Hf Hf O Hf Hf O O O O O O O Hf O Hf O O O O O O Hf O Hf Hf O O Hf O Hf O O O O O Hf Hf Hf O O Hf O O O Hf O O O Hf Hf O O Hf O O O O Hf Hf O O O O O O O O O O O Ti O O O O O O Ti O Ta O Ti Ti Ti Ta Ti", "tags": "1001110011011110011100101001010001101000000101000011000101100111111101012112212121111221111122222121122112221122212211111111222211122122121122221111111111111111111111111", "positions_angstrom": [[0.32, 4.402, 13.737], [4.109, 6.675, 7.364], [1.584, 4.051, 7.887], [9.402, 10.221, 12.636], [6.637, 7.154, 10.863], [2.587, 3.043, 10.509], [2.352, 7.379, 5.61], [8.678, 5.124, 7.504], [4.845, 0.651, 10.256], [8.777, 3.5, 9.58], [1.629, 8.667, 6.331], [7.559, 8.404, 11.227], [7.904, 9.62, 14.953], [1.755, 8.569, 9.574], [6.972, 9.298, 12.469], [1.655, 8.47, 7.957], [7.398, 9.168, 8.42], [3.137, 6.63, 11.408], [7.943, 10.199, 13.407], [5.09, 1.675, 12.699], [3.836, 0.393, 6.189], [2.869, 3.189, 7.419], [2.249, 5.691, 12.385], [0.127, 3.354, 7.723], [1.894, 4.328, 13.169], [7.943, 5.652, 6.14], [7.91, 9.407, 5.32], [0.475, 9.168, 10.421], [6.96, 10.434, 7.5], [2.19, 7.129, 10.183], [5.672, 6.67, 7.783], [6.789, 10.482, 5.879], [5.194, 10.15, 5.639], [3.006, 9.551, 9.744], [4.435, 5.833, 10.876], [5.534, 3.272, 6.545], [10.259, 8.977, 11.9], [0.074, 8.82, 5.843], [6.182, 8.06, 8.479], [6.534, 6.389, 6.452], [7.602, 4.289, 5.268], [2.514, 9.981, 5.937], [3.943, 3.288, 6.189], [7.441, 1.243, 13.783], [9.007, 8.393, 6.046], [5.876, 1.908, 14.097], [3.984, 0.674, 7.794], [2.973, 6.073, 6.358], [8.116, 2.613, 7.17], [3.692, 1.853, 5.435], [8.857, 3.016, 12.072], [1.894, 4.14, 9.518], [9.042, 3.619, 8.018], [3.614, 4.779, 5.535], [7.008, 1.477, 5.234], [1.936, 3.164, 12.012], [8.846, 6.849, 5.493], [2.385, 1.573, 9.825], [6.923, 4.665, 11.114], [8.65, 8.45, 7.644], [5.913, 5.393, 8.751], [3.529, 0.503, 9.347], [6.782, 2.163, 10.703], [7.844, 3.354, 10.878], [5.242, 1.941, 11.122], [5.973, 5.744, 10.395], [1.744, 7.495, 17.848], [4.219, 3.146, 10.687], [7.038, 2.917, 6.004], [7.722, 9.438, 9.964], [1.665, 5.462, 7.109], [5.308, 0.995, 15.293], [0.537, 5.983, 23.759], [4.342, 0.66, 18.11], [2.945, 4.28, 19.564], [8.178, 7.725, 21.75], [5.457, 0.729, 21.945], [9.733, 7.387, 14.813], [8.222, 2.473, 23.705], [4.19, 9.528, 20.1], [0.532, 2.484, 23.764], [8.271, 7.946, 19.591], [2.836, 7.566, 19.64], [6.709, 4.496, 16.035], [5.789, 2.235, 18.033], [0.53, 9.486, 23.766], [6.93, 4.224, 23.332], [0.808, 9.356, 17.78], [9.465, 9.525, 19.996], [8.253, 5.985, 16.263], [9.766, 1.785, 15.029], [7.151, 8.081, 17.854], [8.178, 4.222, 21.747], [8.222, 9.47, 23.711], [5.457, 4.229, 21.942], [1.68, 7.735, 23.336], [0.207, 0.731, 21.948], [2.885, 0.711, 19.627], [2.928, 7.74, 21.75], [1.836, 3.52, 17.833], [6.931, 0.403, 17.828], [8.178, 0.721, 21.752], [5.457, 7.732, 21.944], [6.793, 4.425, 18.194], [5.481, 9.382, 18.395], [0.205, 7.734, 21.95], [4.342, 2.48, 22.231], [6.928, 7.725, 23.335], [9.514, 9.713, 16.843], [4.699, 9.015, 16.43], [1.678, 0.734, 23.34], [8.227, 5.969, 23.705], [9.593, 2.478, 22.234], [6.94, 2.327, 19.704], [5.781, 2.477, 23.759], [2.973, 9.486, 23.71], [2.085, 9.719, 16.396], [9.44, 2.445, 20.163], [8.176, 4.139, 19.563], [8.454, 8.063, 16.264], [8.415, 0.914, 16.211], [8.455, 4.239, 14.647], [1.316, 0.868, 18.262], [8.123, 0.669, 19.612], [2.928, 4.232, 21.746], [2.978, 5.984, 23.7], [2.975, 2.487, 23.708], [9.595, 5.978, 22.233], [1.465, 5.805, 19.656], [9.742, 7.538, 18.034], [4.026, 5.872, 20.179], [9.591, 9.481, 22.237], [6.926, 0.724, 23.337], [5.494, 6.16, 15.853], [5.784, 5.978, 23.756], [4.345, 5.981, 22.228], [8.858, 6.021, 20.063], [0.207, 4.229, 21.948], [9.879, 4.249, 18.402], [3.28, 10.074, 14.061], [1.682, 4.232, 23.334], [4.34, 9.481, 22.235], [5.78, 9.477, 23.763], [2.928, 0.738, 21.753], [4.413, 7.628, 18.403], [3.603, 7.89, 12.306], [2.849, 1.818, 15.994], [2.774, 4.137, 14.499], [3.324, 5.424, 17.415], [1.582, 2.556, 20.132], [2.877, 7.289, 15.053], [6.012, 3.47, 14.397], [0.917, 8.562, 12.93], [2.585, 8.481, 13.686], [6.905, 9.484, 19.939], [1.784, 9.374, 19.609], [7.284, 2.544, 16.576], [9.055, 7.895, 11.641], [0.546, 5.502, 16.39], [4.798, 3.478, 16.795], [0.396, 6.047, 18.118], [4.148, 2.586, 19.844], [0.372, 2.514, 18.679], [9.331, 1.438, 17.996], [9.442, 3.053, 13.778], [3.033, 3.54, 16.241], [3.649, 0.07, 15.776], [3.998, 6.972, 16.551], [9.775, 5.661, 15.129]]}, "structure_after_r2SCAN": {"cell_angstrom": [10.5, 10.5, 29.0], "elements": "O O Si O O Si O O O O Si Si O Si O O Si Si Si O Si O O O Si Si O O O O Si Si O O O O Si O O O O O Si O Si Si O Si O O O O Si O O O O O O O O Si O Si Si Si O O Si O O O O O Hf O O O O O O Hf Hf Hf Hf O Hf Hf O O O O O O O Hf O Hf O O O O O O Hf O Hf Hf O O Hf O Hf O O O O O Hf Hf Hf O O Hf O O O Hf O O O Hf Hf O O Hf O O O O Hf Hf O O O O O O O O O O O Ti O O O O O O Ti O Ta O Ti Ti Ti Ta Ti", "tags": "1001110011011110011100101001010001101000000101000011000101100111111101012112212121111221111122222121122112221122212211111111222211122122121122221111111111111111111111111", "positions_angstrom": [[0.544, 4.329, 13.687], [4.109, 6.675, 7.364], [1.584, 4.051, 7.887], [9.522, 10.22, 12.53], [6.757, 7.097, 10.845], [2.691, 3.015, 10.448], [2.352, 7.379, 5.61], [8.678, 5.124, 7.504], [4.912, 0.604, 10.242], [8.812, 3.537, 9.576], [1.629, 8.667, 6.331], [7.67, 8.356, 11.197], [8.134, 9.595, 14.855], [1.816, 8.55, 9.554], [7.09, 9.239, 12.449], [1.655, 8.47, 7.957], [7.398, 9.168, 8.42], [3.205, 6.644, 11.367], [8.083, 10.176, 13.315], [5.211, 1.706, 12.652], [3.836, 0.393, 6.189], [2.869, 3.189, 7.419], [2.33, 5.705, 12.35], [0.127, 3.354, 7.723], [2.1, 4.311, 13.104], [7.943, 5.652, 6.14], [7.91, 9.407, 5.32], [0.545, 9.175, 10.37], [6.96, 10.434, 7.5], [2.235, 7.105, 10.151], [5.672, 6.67, 7.783], [6.789, 10.482, 5.879], [5.194, 10.15, 5.639], [3.088, 9.5, 9.724], [4.497, 5.825, 10.874], [5.534, 3.272, 6.545], [10.379, 8.963, 11.854], [0.074, 8.82, 5.843], [6.182, 8.06, 8.479], [6.534, 6.389, 6.452], [7.602, 4.289, 5.268], [2.514, 9.981, 5.937], [3.943, 3.288, 6.189], [7.615, 1.221, 13.642], [9.007, 8.393, 6.046], [6.087, 1.896, 14.004], [3.984, 0.674, 7.794], [2.973, 6.073, 6.358], [8.116, 2.613, 7.17], [3.692, 1.853, 5.435], [8.958, 3.022, 12.017], [1.934, 4.115, 9.512], [9.042, 3.619, 8.018], [3.614, 4.779, 5.535], [7.008, 1.477, 5.234], [2.116, 3.133, 11.976], [8.846, 6.849, 5.493], [2.444, 1.532, 9.825], [6.93, 4.605, 11.122], [8.65, 8.45, 7.644], [5.913, 5.393, 8.751], [3.585, 0.461, 9.348], [6.883, 2.107, 10.652], [7.893, 3.333, 10.863], [5.337, 1.913, 11.064], [6.027, 5.716, 10.39], [2.068, 7.435, 17.709], [4.328, 3.112, 10.57], [7.038, 2.917, 6.004], [7.778, 9.415, 9.953], [1.665, 5.462, 7.109], [5.6, 0.96, 15.22], [1.01, 5.912, 23.562], [4.676, 0.579, 17.918], [3.386, 4.215, 19.354], [8.65, 7.653, 21.553], [5.93, 0.658, 21.748], [9.969, 7.296, 14.623], [8.695, 2.401, 23.507], [4.629, 9.484, 19.927], [1.005, 2.412, 23.567], [8.676, 7.878, 19.402], [3.214, 7.46, 19.459], [7.012, 4.451, 15.94], [6.126, 2.166, 17.933], [1.003, 9.415, 23.568], [7.402, 4.152, 23.135], [1.136, 9.285, 17.632], [9.901, 9.452, 19.764], [8.564, 5.936, 16.179], [10.021, 1.696, 14.846], [7.5, 8.013, 17.7], [8.65, 4.15, 21.549], [8.694, 9.398, 23.513], [5.929, 4.158, 21.745], [2.152, 7.663, 23.139], [0.68, 0.66, 21.751], [3.271, 0.62, 19.447], [3.4, 7.669, 21.552], [2.223, 3.458, 17.655], [7.279, 0.344, 17.695], [8.65, 0.65, 21.555], [5.929, 7.661, 21.747], [7.152, 4.398, 18.089], [5.86, 9.308, 18.231], [0.678, 7.662, 21.752], [4.814, 2.408, 22.034], [7.401, 7.653, 23.138], [9.844, 9.659, 16.67], [5.011, 8.956, 16.266], [2.15, 0.662, 23.142], [8.699, 5.897, 23.508], [10.066, 2.407, 22.036], [7.382, 2.263, 19.541], [6.253, 2.406, 23.562], [3.446, 9.414, 23.512], [2.347, 9.64, 16.177], [9.886, 2.363, 19.978], [8.591, 4.066, 19.376], [8.775, 8.025, 16.096], [8.717, 0.863, 16.086], [8.709, 4.172, 14.579], [1.686, 0.778, 18.102], [8.53, 0.592, 19.434], [3.401, 4.161, 21.549], [3.451, 5.913, 23.503], [3.448, 2.416, 23.51], [10.068, 5.907, 22.036], [1.876, 5.706, 19.483], [10.092, 7.502, 17.836], [4.461, 5.799, 19.984], [10.064, 9.41, 22.039], [7.399, 0.653, 23.139], [5.82, 6.131, 15.668], [6.257, 5.906, 23.559], [4.818, 5.909, 22.03], [9.352, 5.953, 19.845], [0.68, 4.157, 21.751], [10.264, 4.148, 18.201], [3.593, 10.064, 13.922], [2.155, 4.16, 23.137], [4.813, 9.41, 22.037], [6.252, 9.406, 23.565], [3.4, 0.667, 21.555], [4.766, 7.577, 18.225], [3.689, 7.922, 12.219], [3.168, 1.782, 15.814], [3.056, 4.133, 14.377], [3.67, 5.408, 17.267], [2.029, 2.48, 19.938], [3.146, 7.24, 14.909], [6.24, 3.45, 14.325], [1.062, 8.609, 12.879], [2.746, 8.519, 13.638], [7.324, 9.413, 19.783], [2.214, 9.301, 19.428], [7.606, 2.506, 16.467], [9.176, 7.867, 11.608], [0.865, 5.473, 16.253], [5.122, 3.436, 16.741], [0.732, 5.987, 17.979], [4.606, 2.525, 19.653], [0.778, 2.434, 18.503], [9.703, 1.388, 17.812], [9.671, 3.001, 13.661], [3.382, 3.491, 16.087], [3.95, 0.018, 15.64], [4.326, 6.944, 16.358], [10.037, 5.588, 15.032]]}, "run_times": ["melt and quench of 2 cells with the learned potential PET-MAD, 64 runs (169 atoms): 2,321 to 8,262 s each on 4 vCPUs (AMD EPYC, Intel Xeon).", "r²SCAN relaxation, 128 runs (169 atoms): 108 to 1,834 s each on 16 vCPUs (AMD EPYC, Intel Xeon).", "HSE06 single point, 4 runs (169 atoms): 456 to 996 s each on 16 vCPUs (AMD EPYC, Intel Xeon)."]}